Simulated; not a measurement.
{"formula": "CoPdF6", "space_group": "R-3", "property": "infrared spectrum", "method": {"name": "r²SCAN+U (U = 2.3 eV on Co), from the harmonic vibrations at Γ and the Born charges, with those charges from Berry phases, and with the electronic permittivity in HSE06", "program": "dft", "known_error": "In our tests of r²SCAN on 200 measured infrared and Raman lines of 41 crystals, half of the frequencies were within 1.6% and nine in ten within 7%, soft ones worst, but no intensity was compared with a measurement; none of those tests was on a magnet."}, "notes": ["In our tests HSE06's electronic permittivity was 5% below the measured one in MnO, and 7 to 25% below PBEsol+U's in four oxides.", "By symmetry, the optical modes are 3Ag + 3Eg, seen in Raman spectra alone; and 4Au + 4Eu, seen in infrared spectra alone.", "Only a few kinds of bond are examined in naming a mode's motion, so it may also stretch others.", "The lines are at their harmonic, transverse frequencies. Stability away from Γ wasn't calculated. Intensities are areas, averaged over directions and for a mole of the formula as it's written. A relative one has the largest as 100, and is null where symmetry forbids the line. Brackets give the direction of the field that is absorbed. Only the main shares of the kinetic energy are given.", "The remaining notes are on the crystal's structure and ground state.", "In our tests on five chlorides and bromides, the gap in r²SCAN with a U was up to 1.5 eV too narrow. We have tested no fluoride, whose gap may be several eV too narrow.", "r²SCAN+U can choose the wrong magnetic order, or give one to a crystal that really has none."], "values": {"infrared_active_lines": 8, "strongest_line_cm-1": 571, "its_intensity_km_per_mol": 948, "total_intensity_km_per_mol": 1836, "highest_polar_longitudinal_frequency_cm-1": 634, "lines": [{"frequency_cm-1": 151, "symmetry": "Eg", "relative_intensity": null, "raman_active": true, "kinetic_energy": "F 100%"}, {"frequency_cm-1": 198, "symmetry": "Eu (⊥ c)", "relative_intensity": 3, "raman_active": false, "kinetic_energy": "F 74%, Co 25%"}, {"frequency_cm-1": 201, "symmetry": "Au (∥ c)", "relative_intensity": 10, "raman_active": false, "kinetic_energy": "Co 55%, F 42%"}, {"frequency_cm-1": 228, "symmetry": "Ag", "relative_intensity": null, "raman_active": true, "kinetic_energy": "F 100%"}, {"frequency_cm-1": 241, "symmetry": "Eu (⊥ c)", "relative_intensity": 3, "raman_active": false, "kinetic_energy": "F 40%, Co 36%, Pd 24%"}, {"frequency_cm-1": 260, "symmetry": "Ag", "relative_intensity": null, "raman_active": true, "kinetic_energy": "F 100%"}, {"frequency_cm-1": 272, "symmetry": "Au (∥ c)", "relative_intensity": 1, "raman_active": false, "kinetic_energy": "F 70%, Pd 28%"}, {"frequency_cm-1": 281, "symmetry": "Eg", "relative_intensity": null, "raman_active": true, "kinetic_energy": "F 100%"}, {"frequency_cm-1": 356, "symmetry": "Au (∥ c)", "relative_intensity": 4, "raman_active": false, "kinetic_energy": "F 72%, Co 22%", "motion": "stretches Co–F"}, {"frequency_cm-1": 371, "symmetry": "Eu (⊥ c)", "relative_intensity": 10, "raman_active": false, "kinetic_energy": "F 69%, Co 18%", "motion": "stretches Co–F"}, {"frequency_cm-1": 512, "symmetry": "Eg", "relative_intensity": null, "raman_active": true, "kinetic_energy": "F 100%", "motion": "stretches Pd–F"}, {"frequency_cm-1": 522, "symmetry": "Ag", "relative_intensity": null, "raman_active": true, "kinetic_energy": "F 100%", "motion": "stretches Pd–F"}, {"frequency_cm-1": 570, "symmetry": "Au (∥ c)", "relative_intensity": 61, "raman_active": false, "kinetic_energy": "F 74%, Pd 26%", "motion": "stretches Pd–F"}, {"frequency_cm-1": 571, "symmetry": "Eu (⊥ c)", "relative_intensity": 100, "raman_active": false, "kinetic_energy": "F 76%, Pd 24%", "motion": "stretches Pd–F"}]}, "structure": {"cell": {"a": 4.966, "c": 13.575}, "sites": [["Co", "3a", 0, 0, 0], ["Pd", "3b", 0, 0, 0.5], ["F", "18f", 0.0077, 0.3573, 0.2486]], "relaxed_in": "r²SCAN+U (U = 2.3 eV on Co)", "starting_structure": "a calculated one from the Alexandria database"}, "ground_state": {"method": "r²SCAN+U", "program": "dft", "energy_above_hull_meV_per_atom": 0, "magnetic_order": "ferromagnetic"}, "notes_on_the_results": {"notes": ["The Born charges, as means over directions and each element's atoms, are 2.20 for Co, 3.30 for Pd and −0.92 for F. A line's dipole needn't follow from the mean Born charges, since their principal values run from −1.95 to −0.38 for F."]}, "run_times": {"this_property": ["r²SCAN+U finite-difference Γ-point phonons with their ground state (8 atoms, 196 k-points, spin-polarised): 1.8 min on 16 vCPUs (Intel Xeon).", "r²SCAN+U single point with Berry-phase polarisation (8 atoms, 6×6×6 k-mesh, spin-polarised): 16 s on 4 vCPUs (Intel Xeon).", "r²SCAN+U single point with Berry-phase polarisation, 8 runs (8 atoms, 6×6×6 k-mesh, spin-polarised): 12 to 34 s each on 16 vCPUs, summing to 2.8 min.", "HSE06 single point (8 atoms, 4×4×4 k-mesh, spin-polarised): 38 s on 16 vCPUs (Intel Xeon).", "HSE06 DFPT permittivity and Born charges with their ground state (8 atoms, 4×4×4 k-mesh, further k-points of its own for the field's response, spin-polarised): 3.1 min on 16 vCPUs (Intel Xeon).", "Together these used 2.2 vCPU-hours."]}}